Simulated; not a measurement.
{"formula": "Ba2OS", "space_group": "Pmn2_1", "property": "spin–orbit splittings at the band edges", "method": {"name": "r²SCAN with spin–orbit coupling", "program": "dft", "known_error": "In our tests on 11 semiconductors with no atom heavier than tellurium, r²SCAN's split-off energies were typically 5% under the measured ones (in Carrier and Wei, arXiv:cond-mat/0403409), while its gaps are usually too narrow, and its spin splittings have had only one test against measurement (Sakano et al., arXiv:1205.3005)."}, "notes": ["The bands, and so the gap, were made self-consistent with spin–orbit coupling, with no atom moved.", "The remaining notes are on the crystal's structure and ground state.", "The gap in r²SCAN+rVV10 is typically 20 to 30% too narrow, by our tests."], "structure": {"cell": {"a": 4.083, "b": 8.37, "c": 6.304}, "sites": [["Ba", "2a", 0, 0.0867, 0], ["Ba", "2a", 0, 0.6505, 0.0547], ["O", "2a", 0, 0.1193, 0.5964], ["S", "2a", 0, 0.6364, 0.5616]], "relaxed_in": "r²SCAN+rVV10", "starting_structure": "a calculated one from the Open Quantum Materials Database"}, "values": {"r²SCAN_gap_without_the_coupling_eV": 2.6, "r²SCAN_gap_with_the_coupling_eV": 2.58, "valence_top_at": "Γ", "conduction_bottom_at": "Γ", "valence_spin_splitting_meV": 0, "valence_spin_splitting_coefficient_α_eV_Å": 0.09, "conduction_spin_splitting_meV": 0, "conduction_spin_splitting_coefficient_α_eV_Å": "under 0.05"}, "ground_state": {"method": "r²SCAN+rVV10", "program": "dft", "energy_above_hull_meV_per_atom": 78, "magnetic_order": "none"}, "notes_on_the_results": {"notes": ["Without the coupling, neither edge is a threefold level that lies clear of the other bands, so no split-off energy is given.", "Spins at the valence edge: the band's two branches lie within 1 meV of each other. Near Γ they part by 2αk, with a linear coefficient α of 0.09 eV Å along [1 0 0] and next to nothing across it. The spins keep mostly to one axis, along [0 1 0]. Their component along it makes up 94% of their squared length, with each direction of k weighted by its splitting squared. Rashba's pattern makes up 74% of the spins' squared length, with the same weights.", "Spins at the conduction edge: the band's two branches lie within 1 meV of each other. Near Γ they have no splitting that is linear in k, or one with a coefficient under 0.05 eV Å. The fit gives about 0.007, which is too small to be resolved here."]}, "run_times": {"this_property": ["r²SCAN single point, 2 runs (8 atoms): 11 s (54 k-points) and 18 s (200 k-points) on 4 vCPUs (AMD EPYC).", "r²SCAN single point with band energies, 2 runs (8 atoms, 54 k-points): 7 s (bands at 4 k-points) and 27 s (bands at 84 k-points) on 4 vCPUs (AMD EPYC).", "r²SCAN+SOC single point with band energies (8 atoms, 54 k-points, with a search for the band edges over many further k-points): 28 s on 16 vCPUs (AMD EPYC).", "Together these used 12 vCPU-minutes."]}}